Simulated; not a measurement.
{"formula": "BaPdF5", "space_group": "P-1", "property": "spin–orbit splittings at the band edges", "method": {"name": "r²SCAN with spin–orbit coupling", "program": "dft", "known_error": "In our tests on 11 semiconductors with no atom heavier than tellurium, r²SCAN's split-off energies were typically 5% under the measured ones (in Carrier and Wei, arXiv:cond-mat/0403409), while its gaps are usually too narrow, and its spin splittings have had only one test against measurement (Sakano et al., arXiv:1205.3005)."}, "notes": ["The bands, and so the gap, were made self-consistent with spin–orbit coupling, with no atom moved.", "The crystal has an inversion, which with time reversal keeps every level twofold, so no band's spins are split.", "Coordinates of k are in the reciprocal axes of the conventional cell.", "The remaining notes are on the crystal's structure and ground state.", "In our tests on compounds of Rh, Ir, Pd, Pt or Au with oxygen or a halogen, the gap in r²SCAN was typically 30 to 50% narrower than HSE06's, which may itself be too wide."], "values": {"r²SCAN_gap_without_the_coupling_eV": 1.24, "r²SCAN_gap_with_the_coupling_eV": 1.18, "valence_top_at": "zone-boundary point k = (0, 0, 0.5)", "conduction_bottom_at": "zone-boundary point k = (0.5, −0.5, 0)", "valence_spin_splitting_meV": 0, "valence_spin_splitting_coefficient_α_eV_Å": 0, "conduction_spin_splitting_meV": 0, "conduction_spin_splitting_coefficient_α_eV_Å": 0}, "structure": {"cell": {"a": 4.837, "b": 5.243, "c": 9.15, "alpha": 94.94, "beta": 102, "gamma": 111.59}, "sites": [["Ba", "2i", 0.1953, 0.5022, 0.768], ["Pd", "1a", 0, 0, 0], ["Pd", "1f", 0.5, 0, 0.5], ["F", "2i", 0.1046, 0.7894, 0.5312], ["F", "2i", 0.2177, 0.4066, 0.0708], ["F", "2i", 0.2796, 0.0325, 0.8686], ["F", "2i", 0.3103, 0.0671, 0.3072], ["F", "2i", 0.4512, 0.6567, 0.3832]], "relaxed_in": "r²SCAN", "starting_structure": "a guess, made by putting other elements into another crystal's structure, and relaxing or resizing it with learned potentials"}, "ground_state": {"method": "r²SCAN", "program": "dft", "energy_above_hull_meV_per_atom": 2, "magnetic_order": "none"}, "notes_on_the_results": {"notes": ["Without the coupling, the valence edge at the zone-boundary point k = (0, 0, 0.5) has three levels within 450 meV. With it, the second pair of levels there lies 253 meV lower than the first, and the third 576 meV lower. The closest fit to one threefold level has a split-off energy of 304 meV. That doesn't count as a value, since levels so far apart may be unrelated, and fit by chance.", "Without the coupling, the conduction edge isn't a threefold level that lies clear of the other bands, so it gets no split-off energy.", "The remaining notes are on the crystal's structure and ground state.", "An estimate puts this formula's other structure higher. It rests on a stored DFT result in the DFT code's r²SCAN+rVV10, shifted by a fit to the scale of the DFT code's r²SCAN. Only the shift depends on a structure that a learned potential relaxed."]}, "run_times": {"this_property": ["r²SCAN+SOC single point with band energies (14 atoms, 48 k-points, with a search for the band edges over many further k-points): 19 s on 16 vCPUs (AMD EPYC)."]}}